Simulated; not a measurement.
{"series": "Responses to fields and strains: Al0.75Sc0.25N with 4 B on cation sites, in a cell of 48 formula units, as a film", "what_changes": "the strain", "about": "These values are gathered from the members' own records, and the series may have further members that aren't given here. A pair of members is compared in the methods that have both. The methods disagree on it if two put it in opposite orders, each by more than any stated margin, and it's otherwise too close to tell if one is within that margin. Signs are counted likewise. A percentage is null where the mean size is within the margin. Agreement between methods doesn't show that they're right.", "quantities": [{"quantity": "the wurtzite phase's static permittivity along c", "methods_and_checks": ["DFT, for one domain at 0 K, from structures that the learned potential PET-MAD proposed. Each functional has its own relaxations. Against measurements, the static permittivity of stress-free cells in r²SCAN+rVV10 had errors of −35 to +15% (9 values) in AlN and its alloys."], "members": [{"member": "-3%", "r²SCAN+rVV10": 11.08, "r²SCAN": 11.11, "PBEsol": 11.86, "LDA": 11.68}, {"member": "-2%", "r²SCAN+rVV10": 11.34, "r²SCAN": 11.37, "PBEsol": 12.12, "LDA": 11.92}, {"member": "-1%", "r²SCAN+rVV10": 11.69, "r²SCAN": 11.72, "PBEsol": 12.51, "LDA": 12.29}, {"member": "0%", "r²SCAN+rVV10": 12.14, "r²SCAN": 12.16, "PBEsol": 13.02, "LDA": 12.81}, {"member": "1%", "r²SCAN+rVV10": 12.71, "r²SCAN": 12.71, "PBEsol": 13.7, "LDA": 13.5}, {"member": "2%", "r²SCAN+rVV10": 13.41, "r²SCAN": 13.39, "PBEsol": 14.57, "LDA": 14.4}, {"member": "3%", "r²SCAN+rVV10": 14.22, "r²SCAN": 14.17, "PBEsol": 15.64, "LDA": 15.5}], "agreement": {"margin": 0.05, "all methods": {"on_each_member's_sign": {"agree": 7, "disagree": 0}, "on_each_pair's_order": {"agree": 21, "disagree": 0}}, "r²SCAN against r²SCAN+rVV10": {"on_each_member's_sign": {"agree": 7, "disagree": 0}, "on_each_pair's_order": {"agree": 21, "disagree": 0}, "mean_difference": 0.00571, "mean_absolute_difference_as_percent_of_the_mean_size": 0.2, "mean_absolute_difference_in_changes_between_members_as_percent_of_their_mean_size": 2.5}, "PBEsol against r²SCAN+rVV10": {"on_each_member's_sign": {"agree": 7, "disagree": 0}, "on_each_pair's_order": {"agree": 21, "disagree": 0}, "mean_difference": 0.976, "mean_absolute_difference_as_percent_of_the_mean_size": 7.9, "mean_absolute_difference_in_changes_between_members_as_percent_of_their_mean_size": 19.5}, "LDA against r²SCAN+rVV10": {"on_each_member's_sign": {"agree": 7, "disagree": 0}, "on_each_pair's_order": {"agree": 21, "disagree": 0}, "mean_difference": 0.787, "mean_absolute_difference_as_percent_of_the_mean_size": 6.4, "mean_absolute_difference_in_changes_between_members_as_percent_of_their_mean_size": 21.1}}}, {"quantity": "the wurtzite phase's e33, in C/m²", "methods_and_checks": ["DFT, for one domain at 0 K, from structures that the learned potential PET-MAD proposed. Each functional has its own relaxations. Against measurements, the constants e of stress-free cells in r²SCAN+rVV10 had errors of −13 to +24% (14 values) in AlN and its alloys."], "members": [{"member": "-3%", "r²SCAN+rVV10": 1.48, "r²SCAN": 1.4, "PBEsol": 1.6, "LDA": 1.75}, {"member": "-2%", "r²SCAN+rVV10": 1.71, "r²SCAN": 1.63, "PBEsol": 1.82, "LDA": 1.96}, {"member": "-1%", "r²SCAN+rVV10": 1.96, "r²SCAN": 1.88, "PBEsol": 2.08, "LDA": 2.22}, {"member": "0%", "r²SCAN+rVV10": 2.24, "r²SCAN": 2.15, "PBEsol": 2.38, "LDA": 2.53}, {"member": "1%", "r²SCAN+rVV10": 2.55, "r²SCAN": 2.44, "PBEsol": 2.71, "LDA": 2.87}, {"member": "2%", "r²SCAN+rVV10": 2.86, "r²SCAN": 2.75, "PBEsol": 3.07, "LDA": 3.24}, {"member": "3%", "r²SCAN+rVV10": 3.17, "r²SCAN": 3.06, "PBEsol": 3.45, "LDA": 3.62}], "agreement": {"margin": 0.015, "all methods": {"on_each_member's_sign": {"agree": 7, "disagree": 0}, "on_each_pair's_order": {"agree": 21, "disagree": 0}}, "r²SCAN against r²SCAN+rVV10": {"on_each_member's_sign": {"agree": 7, "disagree": 0}, "on_each_pair's_order": {"agree": 21, "disagree": 0}, "mean_difference": -0.0943, "mean_absolute_difference_as_percent_of_the_mean_size": 4.1, "mean_absolute_difference_in_changes_between_members_as_percent_of_their_mean_size": 2.3}, "PBEsol against r²SCAN+rVV10": {"on_each_member's_sign": {"agree": 7, "disagree": 0}, "on_each_pair's_order": {"agree": 21, "disagree": 0}, "mean_difference": 0.163, "mean_absolute_difference_as_percent_of_the_mean_size": 7.1, "mean_absolute_difference_in_changes_between_members_as_percent_of_their_mean_size": 9.2}, "LDA against r²SCAN+rVV10": {"on_each_member's_sign": {"agree": 7, "disagree": 0}, "on_each_pair's_order": {"agree": 21, "disagree": 0}, "mean_difference": 0.317, "mean_absolute_difference_as_percent_of_the_mean_size": 13.9, "mean_absolute_difference_in_changes_between_members_as_percent_of_their_mean_size": 11.2}}}, {"quantity": "the wurtzite phase's d33 with its plane clamped, in pm/V", "methods_and_checks": ["DFT, for one domain at 0 K, from structures that the learned potential PET-MAD proposed. Each functional has its own relaxations. Against measurements, the constants d of stress-free cells in r²SCAN+rVV10 had errors of −22 to +28% (9 values) in AlN and its alloys."], "members": [{"member": "-3%", "r²SCAN+rVV10": 4.66, "r²SCAN": 4.38, "PBEsol": 5.52, "LDA": 5.9}, {"member": "-2%", "r²SCAN+rVV10": 5.82, "r²SCAN": 5.5, "PBEsol": 6.79, "LDA": 7.13}, {"member": "-1%", "r²SCAN+rVV10": 7.3, "r²SCAN": 6.91, "PBEsol": 8.52, "LDA": 8.9}, {"member": "0%", "r²SCAN+rVV10": 9.18, "r²SCAN": 8.69, "PBEsol": 10.82, "LDA": 11.3}, {"member": "1%", "r²SCAN+rVV10": 11.54, "r²SCAN": 10.9, "PBEsol": 13.88, "LDA": 14.5}, {"member": "2%", "r²SCAN+rVV10": 14.43, "r²SCAN": 13.65, "PBEsol": 17.87, "LDA": 18.63}, {"member": "3%", "r²SCAN+rVV10": 17.9, "r²SCAN": 16.95, "PBEsol": 23.02, "LDA": 23.87}], "agreement": {"margin": 0.05, "all methods": {"on_each_member's_sign": {"agree": 7, "disagree": 0}, "on_each_pair's_order": {"agree": 21, "disagree": 0}}, "r²SCAN against r²SCAN+rVV10": {"on_each_member's_sign": {"agree": 7, "disagree": 0}, "on_each_pair's_order": {"agree": 21, "disagree": 0}, "mean_difference": -0.55, "mean_absolute_difference_as_percent_of_the_mean_size": 5.4, "mean_absolute_difference_in_changes_between_members_as_percent_of_their_mean_size": 5.2}, "PBEsol against r²SCAN+rVV10": {"on_each_member's_sign": {"agree": 7, "disagree": 0}, "on_each_pair's_order": {"agree": 21, "disagree": 0}, "mean_difference": 2.23, "mean_absolute_difference_as_percent_of_the_mean_size": 22.0, "mean_absolute_difference_in_changes_between_members_as_percent_of_their_mean_size": 30.8}, "LDA against r²SCAN+rVV10": {"on_each_member's_sign": {"agree": 7, "disagree": 0}, "on_each_pair's_order": {"agree": 21, "disagree": 0}, "mean_difference": 2.77, "mean_absolute_difference_as_percent_of_the_mean_size": 27.4, "mean_absolute_difference_in_changes_between_members_as_percent_of_their_mean_size": 34.9}}}, {"quantity": "the wurtzite phase's thickness coupling kt², in %", "methods_and_checks": ["DFT, for one domain at 0 K, from structures that the learned potential PET-MAD proposed. Each functional has its own relaxations. Against measurements, the coupling of stress-free cells in r²SCAN+rVV10 had errors of −4 to +94% (7 values) in AlN and its alloys."], "members": [{"member": "-3%", "r²SCAN+rVV10": 6.6, "r²SCAN": 5.9, "PBEsol": 7.8, "LDA": 9.1}, {"member": "-2%", "r²SCAN+rVV10": 9.0, "r²SCAN": 8.2, "PBEsol": 10.3, "LDA": 11.7}, {"member": "-1%", "r²SCAN+rVV10": 12.2, "r²SCAN": 11.1, "PBEsol": 13.8, "LDA": 15.4}, {"member": "0%", "r²SCAN+rVV10": 16.1, "r²SCAN": 14.8, "PBEsol": 18.3, "LDA": 20.1}, {"member": "1%", "r²SCAN+rVV10": 20.7, "r²SCAN": 19.1, "PBEsol": 23.7, "LDA": 25.9}, {"member": "2%", "r²SCAN+rVV10": 25.8, "r²SCAN": 24.1, "PBEsol": 29.9, "LDA": 32.1}, {"member": "3%", "r²SCAN+rVV10": 31.0, "r²SCAN": 29.2, "PBEsol": 36.4, "LDA": 38.6}], "agreement": {"margin": 0.15, "all methods": {"on_each_member's_sign": {"agree": 7, "disagree": 0}, "on_each_pair's_order": {"agree": 21, "disagree": 0}}, "r²SCAN against r²SCAN+rVV10": {"on_each_member's_sign": {"agree": 7, "disagree": 0}, "on_each_pair's_order": {"agree": 21, "disagree": 0}, "mean_difference": -1.29, "mean_absolute_difference_as_percent_of_the_mean_size": 7.4, "mean_absolute_difference_in_changes_between_members_as_percent_of_their_mean_size": 4.9}, "PBEsol against r²SCAN+rVV10": {"on_each_member's_sign": {"agree": 7, "disagree": 0}, "on_each_pair's_order": {"agree": 21, "disagree": 0}, "mean_difference": 2.69, "mean_absolute_difference_as_percent_of_the_mean_size": 15.5, "mean_absolute_difference_in_changes_between_members_as_percent_of_their_mean_size": 17.0}, "LDA against r²SCAN+rVV10": {"on_each_member's_sign": {"agree": 7, "disagree": 0}, "on_each_pair's_order": {"agree": 21, "disagree": 0}, "mean_difference": 4.5, "mean_absolute_difference_as_percent_of_the_mean_size": 25.9, "mean_absolute_difference_in_changes_between_members_as_percent_of_their_mean_size": 21.2}}}, {"quantity": "the wurtzite phase's C33, in GPa", "methods_and_checks": ["DFT, for one domain at 0 K, from structures that the learned potential PET-MAD proposed. Each functional has its own relaxations. Against measurements, the stiffness of stress-free cells in r²SCAN+rVV10 had errors of −16 to +14% (19 values) in AlN and its alloys."], "members": [{"member": "-3%", "r²SCAN+rVV10": 318.0, "r²SCAN": 320.0, "PBEsol": 291.0, "LDA": 297.0}, {"member": "-2%", "r²SCAN+rVV10": 294.0, "r²SCAN": 296.0, "PBEsol": 268.0, "LDA": 275.0}, {"member": "-1%", "r²SCAN+rVV10": 269.0, "r²SCAN": 272.0, "PBEsol": 244.0, "LDA": 250.0}, {"member": "0%", "r²SCAN+rVV10": 244.0, "r²SCAN": 248.0, "PBEsol": 220.0, "LDA": 224.0}, {"member": "1%", "r²SCAN+rVV10": 221.0, "r²SCAN": 224.0, "PBEsol": 195.0, "LDA": 198.0}, {"member": "2%", "r²SCAN+rVV10": 198.0, "r²SCAN": 202.0, "PBEsol": 172.0, "LDA": 174.0}, {"member": "3%", "r²SCAN+rVV10": 177.0, "r²SCAN": 180.0, "PBEsol": 150.0, "LDA": 152.0}], "agreement": {"margin": 1.5, "all methods": {"on_each_member's_sign": {"agree": 7, "disagree": 0}, "on_each_pair's_order": {"agree": 21, "disagree": 0}}, "r²SCAN against r²SCAN+rVV10": {"on_each_member's_sign": {"agree": 7, "disagree": 0}, "on_each_pair's_order": {"agree": 21, "disagree": 0}, "mean_difference": 3.0, "mean_absolute_difference_as_percent_of_the_mean_size": 1.2, "mean_absolute_difference_in_changes_between_members_as_percent_of_their_mean_size": 1.5}, "PBEsol against r²SCAN+rVV10": {"on_each_member's_sign": {"agree": 7, "disagree": 0}, "on_each_pair's_order": {"agree": 21, "disagree": 0}, "mean_difference": -25.9, "mean_absolute_difference_as_percent_of_the_mean_size": 10.5, "mean_absolute_difference_in_changes_between_members_as_percent_of_their_mean_size": 2.0}, "LDA against r²SCAN+rVV10": {"on_each_member's_sign": {"agree": 7, "disagree": 0}, "on_each_pair's_order": {"agree": 21, "disagree": 0}, "mean_difference": -21.6, "mean_absolute_difference_as_percent_of_the_mean_size": 8.8, "mean_absolute_difference_in_changes_between_members_as_percent_of_their_mean_size": 4.7}}}]}